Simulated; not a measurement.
{"formula": "ZnMoTeO6", "space_group": "P2_12_12", "property": "band gap", "method": {"name": "HSE06, without phonons or spin–orbit coupling, but for the values that name the coupling", "program": "dft", "known_error": "In our tests on 35 oxides of early transition metals to which it gave over 4 eV, HSE06's gap was always wider than the measured one, mostly an edge of absorption, by 1.0 eV on average."}, "notes": ["HSE06's band edges were sought on its k-mesh, at points where the ground state's bands lie at or near their edges, and where its own levels pointed to a narrower gap. So a place that symmetry doesn't fix is usually taken from those bands, and is only rough.", "The change that spin–orbit coupling makes to the gap is from HSE06 made self-consistent with it.", "Coordinates of k are in the reciprocal axes of the conventional cell."], "values": {"band_gap_eV": 4.13, "gap_type": "indirect", "valence_top_at": "near k = (0.36, 0.42, 0.5)", "conduction_bottom_at": "near k = (0.48, 0, 0.44)", "least_direct_gap_eV": 4.26, "least_direct_gap_at": "zone-boundary point k = (0.5, 0, 0.5)", "band_gap_with_spin_orbit_eV": 4.1, "least_direct_gap_with_spin_orbit_eV": 4.23}, "structure": {"cell": {"a": 5.019, "b": 5.241, "c": 8.812}, "sites": [["Zn", "2a", 0, 0, 0.0237], ["Mo", "2b", 0, 0.5, 0.6892], ["Te", "2b", 0, 0.5, 0.2478], ["O", "4c", 0.1523, 0.2845, 0.5722], ["O", "4c", 0.2238, 0.6745, 0.1072], ["O", "4c", 0.2367, 0.1772, 0.2068]], "relaxed_in": "r²SCAN+rVV10", "starting_structure": "a measured one from the Crystallography Open Database"}, "ground_state": {"method": "r²SCAN+rVV10", "program": "dft", "energy_above_hull_meV_per_atom": 13, "band_gap_eV": 3.26, "band_gap_with_spin_orbit_eV": 3.23, "magnetic_order": "none"}, "run_times": {"this_property": ["HSE06 single point with band energies, 2 runs (18 atoms): 39 s (18 k-points, bands at 3 k-points) and 1.8 min (24 k-points, bands at 7 k-points) on 16 vCPUs.", "HSE06+SOC single point with band energies (18 atoms, 18 k-points, bands at 3 k-points): 5.4 min on 16 vCPUs (Intel Xeon).", "Together these used 2.1 vCPU-hours."]}}